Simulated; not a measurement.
{"formula": "C22H14Cl2O", "space_group": "Pc", "property": "Bader charges", "method": {"name": "r²SCAN+rVV10, with Bader's analysis of the density", "program": "our DFT code", "known_error": "In our tests on over 100 crystals, our DFT code's and VASP's mean charges of an element differed by 0.01 e in the median, and by about 0.3 e at most, in perchlorates, where our DFT code's match a calculation with all the electrons."}, "notes": ["Sites are numbered by element in the order of the structure's list, and are given only where an element's atoms differ by 0.05 e or more.", "A Bader charge is not an oxidation state: in a salt it's usually smaller, and in an alloy it also counts how the atoms share the space.", "Our own script averages the atoms' charges, and gives any maximum of the density on a bond between two like atoms of a non-metal or metalloid to those atoms.", "The remaining notes are on the crystal's structure and ground state.", "In a crystal of molecules, the gap in r²SCAN+rVV10 was typically 35 to 45% narrower than by G₀W₀ in our tests."], "caution": "The crystal's structure or ground state is in some doubt; see the notes after the results.", "structure": {"cell": {"a": 4.356, "b": 19.764, "c": 9.557, "beta": 95.37}, "sites": [["C", "2a", 0, 0.0376, 0], ["C", "2a", 0.1002, 0.1564, 0.0362], ["C", "2a", 0.1057, 0.2396, 0.6085], ["C", "2a", 0.1317, 0.2915, 0.5081], ["C", "2a", 0.1719, 0.3471, 0.1606], ["C", "2a", 0.1347, 0.0409, 0.8737], ["C", "2a", 0.2277, 0.1608, 0.9073], ["C", "2a", 0.2478, 0.1017, 0.8275], ["C", "2a", 0.3049, 0.2565, 0.7367], ["C", "2a", 0.3476, 0.3422, 0.5689], ["C", "2a", 0.3457, 0.2257, 0.8636], ["C", "2a", 0.4564, 0.4024, 0.5162], ["C", "2a", 0.452, 0.321, 0.7061], ["C", "2a", 0.667, 0.4411, 0.6002], ["C", "2a", 0.6668, 0.3585, 0.7896], ["C", "2a", 0.7692, 0.4184, 0.7342], ["C", "2a", 0.7452, 0.1833, 0.4462], ["C", "2a", 0.7738, 0.2327, 0.3449], ["C", "2a", 0.9041, 0.186, 0.5787], ["C", "2a", 0.9634, 0.2884, 0.3764], ["C", "2a", 0.9694, 0.3452, 0.2749], ["C", "2a", 0.983, 0.0957, 0.0812], ["H", "2a", 0.0854, 0.2016, 0.0998], ["H", "2a", 0.2438, 0.3954, 0.1201], ["H", "2a", 0.1518, -0.0042, 0.8103], ["H", "2a", 0.3237, 0.3046, 0.1474], ["H", "2a", 0.3828, 0.4196, 0.4108], ["H", "2a", 0.3562, 0.1037, 0.7299], ["H", "2a", 0.4824, 0.2535, 0.9459], ["H", "2a", 0.6454, 0.2282, 0.2427], ["H", "2a", 0.7546, 0.4881, 0.5615], ["H", "2a", 0.7516, 0.3429, 0.8947], ["H", "2a", 0.8768, 0.0939, 0.1793], ["H", "2a", 0.8717, 0.1467, 0.6544], ["H", "2a", 0.8982, 0.394, 0.3142], ["H", "2a", 0.9082, 0.0099, 0.5345], ["O", "2a", 0.8496, 0.3322, 0.1328], ["Cl", "2a", 0.5046, 0.1145, 0.4054], ["Cl", "2a", 1.036, 0.4673, 0.8366]], "relaxed_in": "r²SCAN+rVV10", "starting_structure": "a measured one from the Crystallography Open Database"}, "values": {"mean_charges_e": {"C": 0.03, "H": 0.07, "O": -1.01, "Cl": -0.27}, "charges_of_unlike_sites_e": {"C1": -0.03, "C2": -0.04, "C3": -0.01, "C4": -0.01, "C5": 0.37, "C6": -0.03, "C7": 0.0, "C8": -0.04, "C9": -0.01, "C10": -0.02, "C11": -0.03, "C12": -0.02, "C13": -0.01, "C14": 0.01, "C15": 0.02, "C16": 0.03, "C17": 0.04, "C18": 0.01, "C19": 0.03, "C20": 0.0, "C21": 0.39, "C22": -0.03, "H1": 0.04, "H2": 0.08, "H3": 0.05, "H4": 0.07, "H5": 0.05, "H6": 0.05, "H7": 0.06, "H8": 0.07, "H9": 0.08, "H10": 0.1, "H11": 0.06, "H12": 0.08, "H13": 0.08, "H14": 0.06}, "mean_basin_volumes_Å3": {"C": 10.5, "H": 6.6, "O": 15.2, "Cl": 30.8}}, "ground_state": {"method": "r²SCAN+rVV10", "program": "our DFT code", "energy_above_hull_meV_per_atom": 233, "magnetic_order": "none"}, "notes_on_the_results": {"notes": ["The basins leave out 2% of the cell, where the density is under 0.001 electrons per bohr³.", "The remaining notes are on the crystal's structure and ground state.", "The crystal's relaxation moved far from the starting structure.", "Its volume ends 5% smaller than in the measured structure from which it began. The calculation leaves out thermal and zero-point expansion."]}, "run_times": {"this_property": ["Our DFT code, r²SCAN+rVV10 single point with Bader charges (78 atoms, 48 k-points): 60 s on 16 vCPUs (AMD EPYC)."]}}